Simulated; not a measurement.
{"material": "amorphous SiO₂/largely crystalline HfO₂ with an oxide layer of Be, at 3.6×10¹⁴ cations/cm²", "family": "thinner and thicker dipole layers between amorphous silica and largely crystalline hafnia", "design": {"dopant": "Be", "codopant": null, "share": 50, "cations": 4}, "added_cations_1e14_per_cm2": {"Be": 3.63}, "method": "Learned potentials made this structure. NEP89 quenched the two films, and PET-MAD relaxed them, and then, with every mass set to 25 u, melted the middle of the stack at 5000 K, held it at 3200 K for 4.5 ps, cooled it to 1400 K in 9 ps and then to 100 K, and relaxed it. r²SCAN at 500 eV (PAW, Γ point, dipole correction) then relaxed it for up to 12 steps, towards 0.12 eV/Å. Atoms tagged 0 stayed where the potentials put them, and those tagged 2 moved as one body. The undoped stacks' and crystalline oxides' values were calculated beforehand in the DFT code, with the same PAW files. A threshold shift is the vacuum step of a blank, which is the same stack with a layer of HfO₂, less this stack's. The blank's layer has as many cations as this one. What HSE06 adds to the blank is taken from a blank with eight. No cell was tested for whether bonds still join the silica to the hafnia.", "check_against_measurements": "At this dose the method failed its check. With La, Al and Y, mean shifts from the blank were 0.165 V off, where predicting no shift gives 0.166, though the three came out in the measured order. From the stack with no layer, which wasn't the check's zero, they were 0.05 V off. The measured values were interpolated or scaled from other doses, and the other elements and quantities are unchecked at this one. No measured shift was compared for Be.", "limits": "There is no silicon channel, gate metal or fixed charge, and the layer was put at the interface by hand. The potentials have no explicit long-range electrostatics. PET-MAD's energies favour large dipoles more than r²SCAN's do, so it probably exaggerates differences between layers. The slab's free faces can set its gap. The melt's height is fixed by an assumed volume for each oxide, which the added thickness mostly repeats.", "note": "This is one small glass. Its step scatters from glass to glass by 0.6 to 1.2 V, depending on the layer, so only the mean of many is a prediction. A state's shares are as the DFT code divides it among the atoms, and another division would give other shares.", "zero_of_the_shifts": "The blank only adds HfO₂ to HfO₂, which should shift nothing, yet its vacuum step lies 0.21 ± 0.05 V from that of the stack with no layer, for an unknown cause. So the zero of these shifts is unsure by about that much, and those from the blank were mostly more negative than the measured ones.", "threshold_shift_of_all_cells_V": {"mean": 0.007, "standard_error": 0.064, "cells": 128, "mean_from_the_stack_with_no_layer": 0.22}, "r2SCAN": {"vacuum_step_hafnia_less_silica_eV": -1.289, "slab_gap_eV": 4.219, "highest_filled_state_shares": {"Si": 0.03, "O": 0.94, "Hf": 0.01, "Be": 0.02}, "lowest_empty_state_shares": {"Si": 0.0, "O": 0.44, "Hf": 0.56, "Be": 0.0}, "threshold_shift_V": -0.424, "largest_force_left_eV_per_angstrom": 0.194, "dopants": {"Be": {"effective_coordination_number": 3.3, "oxygen_bond_angstrom": 1.59, "share_of_its_oxygens_on_Si": 0.23, "share_of_its_oxygens_on_Hf": 0.85}}, "Si_O_Si_bridges": 45, "oxygens_on_one_Si": 6, "O_O_bonds": 0}, "structure_from_the_learned_potentials": {"cell_angstrom": [10.5, 10.5, 27.0], "elements": "Si O Si O O O O Si Si Si O Si Si O O O O O Si O O O Si Si O O Si O O Si Si O Si O O O O O Si O O Si O O O O O Si Si O O O O Si Si O O O O O O Si Si O O O O Si O Si O O O Hf Hf O Hf Hf O Hf Hf O O O O O O O O O Hf Hf Hf O O O O O O O Hf Hf Hf Hf O O O O Hf O O O Hf O O Hf O O O O O Hf O O O O O Hf O O O O Hf O Hf Hf Hf Hf O O O O O Hf O Be Be O Be O O Be", "tags": "11111001000011011001110101010110000100111000010100101100000111001011101122211121121121111122211112121112121211111212221211212212111211111211122111111111", "positions_angstrom": [[6.364, 6.868, 9.63], [0.681, 7.995, 10.846], [1.862, 4.28, 10.677], [6.152, 9.418, 12.248], [7.248, 0.34, 9.91], [4.228, 0.771, 6.014], [3.615, 0.023, 8.368], [10.463, 6.649, 10.248], [8.544, 1.323, 6.13], [1.654, 8.799, 6.634], [7.317, 7.693, 6.111], [6.32, 3.353, 6.166], [7.894, 5.854, 11.929], [7.444, 3.135, 9.889], [10.498, 6.438, 8.555], [6.569, 5.986, 10.979], [8.999, 6.621, 10.976], [3.289, 8.769, 6.465], [4.272, 9.977, 6.984], [6.792, 8.379, 9.935], [0.643, 10.44, 12.086], [9.089, 9.877, 16.147], [1.027, 1.058, 5.845], [5.98, 3.189, 9.181], [3.034, 5.487, 8.031], [4.939, 2.578, 10.297], [7.544, 6.204, 6.754], [2.868, 9.233, 11.694], [8.376, 9.32, 7.994], [5.001, 2.371, 11.919], [7.906, 2.841, 11.429], [3.107, 3.1, 7.14], [0.102, 6.146, 6.975], [7.594, 2.522, 5.581], [7.888, 10.376, 5.714], [9.216, 1.918, 11.689], [9.104, 5.886, 6.447], [1.35, 9.315, 8.176], [3.394, 0.099, 11.032], [9.82, 0.153, 9.866], [0.697, 5.369, 10.892], [2.081, 4.222, 7.675], [1.308, 1.248, 7.451], [0.946, 4.78, 6.668], [2.177, 1.953, 5.067], [1.929, 3.323, 11.972], [8.712, 1.345, 7.774], [6.27, 9.719, 10.62], [7.343, 9.203, 6.714], [6.665, 4.953, 6.173], [4.645, 3.339, 13.169], [1.139, 9.95, 5.587], [4.795, 10.226, 10.334], [4.049, 5.557, 9.267], [8.544, 0.18, 8.898], [5.803, 9.532, 7.106], [6.145, 2.661, 7.644], [0.892, 7.412, 6.326], [7.179, 6.339, 8.332], [8.308, 4.276, 12.041], [1.583, 3.677, 9.157], [9.71, 0.36, 11.491], [2.012, 0.276, 8.562], [4.918, 3.121, 5.329], [3.293, 5.079, 10.601], [10.025, 1.533, 5.485], [2.178, 0.726, 10.108], [1.298, 8.916, 12.074], [5.327, 4.628, 8.937], [3.613, 2.255, 5.84], [4.755, 6.999, 9.369], [8.675, 9.894, 12.198], [2.089, 9.67, 20.084], [9.095, 7.999, 21.214], [0.356, 5.562, 19.606], [0.255, 1.178, 18.846], [9.075, 2.68, 19.021], [2.397, 2.818, 13.863], [9.105, 4.573, 20.112], [7.479, 5.739, 15.444], [5.452, 8.131, 17.579], [7.346, 6.754, 21.342], [5.55, 4.716, 15.735], [7.43, 1.116, 18.772], [5.593, 1.607, 20.788], [3.854, 1.749, 15.014], [7.332, 8.981, 17.837], [7.24, 9.198, 14.42], [4.348, 6.744, 13.707], [5.5, 10.054, 16.564], [3.836, 0.271, 20.621], [7.337, 0.271, 20.633], [5.593, 8.007, 21.208], [3.838, 6.388, 17.601], [3.83, 3.696, 18.507], [1.739, 9.74, 15.988], [5.757, 7.331, 15.757], [3.848, 9.193, 21.924], [1.991, 1.543, 17.093], [9.096, 1.603, 20.804], [0.304, 0.311, 16.962], [3.846, 5.881, 15.418], [3.56, 0.259, 16.367], [3.856, 5.566, 19.604], [7.507, 6.242, 17.609], [2.095, 1.607, 20.786], [0.496, 2.326, 14.53], [2.084, 7.1, 19.408], [5.3, 8.401, 13.991], [3.879, 1.179, 18.782], [0.274, 8.972, 17.923], [3.613, 9.027, 17.751], [2.19, 2.568, 18.9], [5.606, 4.579, 20.101], [7.531, 3.895, 14.54], [0.335, 0.269, 20.631], [5.586, 7.099, 19.402], [3.845, 6.752, 21.345], [6.618, 2.105, 12.184], [0.341, 9.189, 21.933], [3.845, 1.207, 12.168], [7.26, 0.46, 16.802], [7.335, 9.192, 21.933], [0.31, 3.787, 18.279], [2.105, 4.577, 20.103], [0.346, 6.748, 21.351], [7.369, 3.651, 18.614], [7.361, 5.563, 19.604], [8.8, 7.382, 15.632], [5.828, 2.132, 16.942], [9.359, 4.59, 16.033], [5.595, 9.672, 20.072], [5.774, 2.85, 15.001], [0.32, 6.258, 17.629], [9.143, 2.784, 15.137], [8.993, 7.913, 17.55], [5.562, 2.688, 18.945], [2.092, 8.002, 21.213], [3.754, 9.388, 14.676], [2.343, 7.267, 15.642], [9.225, 1.87, 16.95], [9.098, 7.096, 19.406], [9.089, 9.666, 20.087], [2.003, 7.866, 17.48], [7.439, 1.495, 15.028], [2.207, 8.627, 14.73], [7.486, 9.665, 13.001], [1.265, 8.362, 13.549], [10.426, 4.859, 17.076], [2.637, 4.394, 14.936], [7.577, 6.386, 13.433], [8.514, 8.805, 15.121]]}, "structure_after_r2SCAN": {"cell_angstrom": [10.5, 10.5, 27.0], "elements": "Si O Si O O O O Si Si Si O Si Si O O O O O Si O O O Si Si O O Si O O Si Si O Si O O O O O Si O O Si O O O O O Si Si O O O O Si Si O O O O O O Si Si O O O O Si O Si O O O Hf Hf O Hf Hf O Hf Hf O O O O O O O O O Hf Hf Hf O O O O O O O Hf Hf Hf Hf O O O O Hf O O O Hf O O Hf O O O O O Hf O O O O O Hf O O O O Hf O Hf Hf Hf Hf O O O O O Hf O Be Be O Be O O Be", "tags": "11111001000011011001110101010110000100111000010100101100000111001011101122211121121121111122211112121112121211111212221211212212111211111211122111111111", "positions_angstrom": [[6.34, 6.899, 9.594], [0.684, 8.004, 10.716], [1.852, 4.256, 10.675], [6.295, 9.594, 12.314], [7.301, 0.358, 9.942], [4.228, 0.771, 6.014], [3.615, 0.023, 8.368], [10.491, 6.631, 10.206], [8.544, 1.323, 6.13], [1.654, 8.799, 6.634], [7.317, 7.693, 6.111], [6.32, 3.353, 6.166], [7.921, 5.822, 11.748], [7.446, 3.084, 9.859], [10.498, 6.438, 8.555], [6.56, 5.935, 10.877], [9.002, 6.645, 10.863], [3.289, 8.769, 6.465], [4.272, 9.977, 6.984], [6.788, 8.376, 10.018], [0.727, 10.378, 12.029], [9.518, 9.483, 15.632], [1.027, 1.058, 5.845], [5.987, 3.208, 9.147], [3.034, 5.487, 8.031], [4.912, 2.545, 10.182], [7.544, 6.204, 6.754], [2.92, 9.175, 11.454], [8.376, 9.32, 7.994], [4.966, 2.376, 11.781], [7.934, 2.819, 11.392], [3.107, 3.1, 7.14], [0.102, 6.146, 6.975], [7.594, 2.522, 5.581], [7.888, 10.376, 5.714], [9.224, 1.885, 11.803], [9.104, 5.886, 6.447], [1.35, 9.315, 8.176], [3.436, 0.082, 10.912], [9.819, 0.174, 9.883], [0.706, 5.368, 10.906], [2.081, 4.222, 7.675], [1.308, 1.248, 7.451], [0.946, 4.78, 6.668], [2.177, 1.953, 5.067], [1.909, 3.242, 11.926], [8.712, 1.345, 7.774], [6.346, 9.757, 10.693], [7.343, 9.203, 6.714], [6.665, 4.953, 6.173], [4.612, 3.337, 13.016], [1.139, 9.95, 5.587], [4.89, 10.265, 10.315], [4.043, 5.559, 9.269], [8.544, 0.18, 8.898], [5.803, 9.532, 7.106], [6.145, 2.661, 7.644], [0.892, 7.412, 6.326], [7.179, 6.339, 8.332], [8.406, 4.28, 11.857], [1.562, 3.682, 9.146], [9.76, 0.305, 11.521], [2.012, 0.276, 8.562], [4.918, 3.121, 5.329], [3.291, 5.046, 10.592], [10.025, 1.533, 5.485], [2.192, 0.778, 10.079], [1.382, 8.856, 11.925], [5.33, 4.643, 8.921], [3.613, 2.255, 5.84], [4.732, 7.016, 9.352], [8.77, 9.877, 12.321], [2.431, 9.218, 19.598], [9.437, 7.546, 20.728], [0.698, 5.11, 19.12], [0.556, 0.736, 18.341], [9.402, 2.22, 18.534], [2.583, 2.502, 13.694], [9.447, 4.12, 19.626], [7.725, 5.37, 15.136], [5.775, 7.792, 17.202], [7.688, 6.301, 20.856], [5.804, 4.326, 15.391], [7.764, 0.647, 18.295], [5.936, 1.154, 20.303], [4.178, 1.416, 14.687], [7.729, 8.538, 17.351], [7.444, 8.965, 14.41], [4.612, 6.369, 13.35], [5.798, 9.718, 16.368], [4.178, -0.181, 20.135], [7.68, -0.182, 20.147], [5.935, 7.555, 20.722], [4.12, 5.947, 17.162], [4.191, 3.24, 18.047], [2.136, 9.398, 15.616], [6.044, 6.918, 15.438], [4.19, 8.741, 21.438], [2.341, 1.225, 16.652], [9.438, 1.15, 20.318], [0.653, 0.009, 16.402], [4.091, 5.465, 15.032], [3.913, -0.095, 16.047], [4.198, 5.113, 19.118], [7.89, 5.761, 17.154], [2.437, 1.154, 20.3], [0.785, 1.698, 14.355], [2.426, 6.648, 18.922], [5.684, 7.962, 13.649], [4.234, 0.727, 18.282], [0.614, 8.596, 17.447], [3.921, 8.612, 17.397], [2.523, 2.176, 18.451], [5.948, 4.127, 19.615], [7.793, 3.527, 14.218], [0.677, -0.184, 20.146], [5.928, 6.647, 18.916], [4.188, 6.299, 20.859], [6.583, 2.144, 12.13], [0.683, 8.736, 21.447], [3.825, 1.202, 12.068], [7.63, -0.046, 16.259], [7.677, 8.739, 21.447], [0.663, 3.342, 17.791], [2.447, 4.124, 19.617], [0.688, 6.296, 20.865], [7.708, 3.207, 18.151], [7.703, 5.111, 19.118], [9.121, 6.977, 15.172], [6.274, 1.731, 16.452], [9.788, 4.128, 15.512], [5.937, 9.219, 19.586], [6.03, 2.494, 14.611], [0.66, 5.825, 17.147], [9.419, 2.366, 14.654], [9.416, 7.503, 17.078], [5.928, 2.228, 18.471], [2.434, 7.55, 20.727], [4.165, 8.986, 14.367], [2.67, 6.92, 15.215], [9.412, 1.463, 16.45], [9.441, 6.643, 18.92], [9.431, 9.214, 19.601], [2.323, 7.485, 17.05], [7.678, 0.973, 14.366], [2.587, 8.32, 14.393], [7.581, 10.081, 13.272], [1.472, 8.179, 13.337], [10.863, 4.412, 16.544], [2.7, 4.026, 14.861], [7.53, 6.332, 13.229], [8.844, 8.414, 14.673]]}, "run_times": ["melt and quench of 2 cells with the learned potential PET-MAD, 64 runs (152 atoms): 2,042 to 4,110 s each on 4 vCPUs (AMD EPYC, Intel Xeon).", "r²SCAN relaxation, 128 runs (152 atoms): 95 to 919 s each on 16 vCPUs (AMD EPYC, Intel Xeon).", "HSE06 single point, 4 runs (152 atoms): 384 to 696 s each on 16 vCPUs (AMD EPYC, Intel Xeon)."]}